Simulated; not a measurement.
{"formula": "Fe3O3(PO4)", "space_group": "R3m", "property": "core-level binding energy in X-ray photoemission", "of": {"line": "P 2p3/2"}, "method": {"name": "HSE06 without the valence electrons' spin–orbit coupling, with a core electron taken out of one atom in a supercell of 88 atoms, and the valence electrons relaxed (ΔSCF)", "program": "dft", "known_error": "In our tests without moments, this calculation in HSE06 missed 25 measured lines of B to Ti by 0.45 eV on average, mostly on the low side."}, "notes": ["The spins were started in the crystal's antiferromagnetic order, but without its U.", "Counted from the valence band's top, an energy tells as much of that top as of the atom's charge, and a spectrum that is counted from the Fermi level would lie higher.", "The energies are the calculation's own, with no measured line to set their scale. In the supercell, the DFT code's search for a lower state of the electrons was off. Satellites, vibrations and surfaces are left out.", "The remaining notes are on the crystal's structure and ground state.", "In our tests on oxides, the gap in r²SCAN with a U missed measured ones by 0.5 eV on average, and was about as often too wide as too narrow.", "r²SCAN+U can choose the wrong magnetic order, or give one to a crystal that really has none."], "structure": {"cell": {"a": 8.03, "c": 6.871}, "sites": [["Fe", "9b", 0.1298, 0.8702, 0], ["P", "3a", 0, 0, 0.5922], ["O", "3a", 0, 0, 0.8223], ["O", "9b", 0.2066, 0.7934, 0.7745], ["O", "9b", 0.2283, 0.7717, 0.1966]], "relaxed_in": "r²SCAN+U (U = 2.5 eV on Fe)", "starting_structure": "a measured one from the Crystallography Open Database"}, "values": {"binding_energy_from_the_valence_band_top_eV": 130.02, "counted_from": "the valence band's top"}, "ground_state": {"method": "r²SCAN+U", "program": "dft", "energy_above_hull_meV_per_atom": 6, "magnetic_order": "antiferromagnetic"}, "notes_on_the_results": {"notes": ["The same calculation in plain r²SCAN gives 132.98 eV. Part of that difference is the core's own, and alike in all of the element's crystals.", "The hole leaves the supercell charged. The DFT code adds 0.38 eV for its periodic images, with the electrons' permittivity of 5.2 to 5.6 that it gives in PBEsol+U."]}, "run_times": {"this_property": ["HSE06 single point (22 atoms, 16 k-points, spin-polarised): 25 s on 16 vCPUs (AMD EPYC).", "PBEsol+U DFPT permittivity and Born charges with their ground state (22 atoms, 80 k-points, further k-points of its own for the field's response, spin-polarised): 36 s on 16 vCPUs (AMD EPYC).", "pydefect, image-charge correction: 2 s on 4 vCPUs (AMD EPYC).", "HSE06 ΔSCF core-level binding energy from a ground state and a core-hole run (88 atoms, 4 k-points, spin-polarised): 27 min on 32 vCPUs (AMD EPYC).", "r²SCAN+U single point (22 atoms, 16 k-points, spin-polarised): 12 s on 4 vCPUs (AMD EPYC).", "r²SCAN single point (22 atoms, 16 k-points, spin-polarised): 11 s on 4 vCPUs (AMD EPYC).", "r²SCAN ΔSCF core-level binding energy from a ground state and a core-hole run (88 atoms, 4 k-points, spin-polarised): 2.6 min on 16 vCPUs (AMD EPYC).", "Together these used 16 vCPU-hours."]}}